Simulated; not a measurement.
{"film": "Mo", "face": "Mo(110)", "precursor": "Mo(N(CH3)2)4", "co_reactants": ["H2"], "about": "A calculated cycle of thermal atomic layer deposition (ALD), in growth on one face of the film itself, so it says nothing of nucleation on another material. Its values are calculated, and use a measurement only where they say so. The precursor and the process may never have been tried, and volatility wasn't calculated. * marks an adsorbed species, (g) a gas and (s) a solid. Formulas show which atoms are joined, and no multiple bonds.", "caveat": "In rev-vdW-DF2's tests of this slab with Cl, CO and an adatom, a finer k-mesh than the energies' moved an energy of adsorption by up to 0.03 eV (1.5%), a wider cell (where the site was the same) by 0.02 eV (0.8%), and more held layers by 0.02 eV (0.9%), where the percentages are of those energies' mean size.", "series": ["Thermal ALD on Mo(110) with H2, in which the metal's precursor changes", "Thermal ALD on Mo(110) from Mo(N(CH3)2)4, in which the co-reactant changes", "Thermal ALD from Mo(N(CH3)2)4 and H2, in which the film or its face changes"], "conditions": "Mo(N(CH3)2)4 at 10 Pa for 2 s, then H2 at 100 Pa for 10 s, each followed by 5 s in vacuum.", "method": {"slab": "The slab was cut from the crystal at rev-vdW-DF2's lattice (a = 3.149 Å), and is 6.7 Å thick, with its lowest 50% of atoms held.", "dft": "Plane-wave PAW DFT in our DFT code. Each adsorbed fragment and each step was calculated alone on a slab about 11 to 14 Å wide. Learned potentials proposed poses and paths, and rev-vdW-DF2 gave the structures and the adsorbates' harmonic vibrations. r²SCAN+rVV10, optB88-vdW and RPBE are single points on those. optB88-vdW is close kin to rev-vdW-DF2, so their agreement shows little. RPBE has no dispersion, and can leave a molecule unbound on those structures, which acts as a false barrier to its landing, so its kinetics means little for bulky precursors.", "network": "The steps were listed by rule: the loss of each ligand, the scissions of small fragments, chosen transfers of H and of ligands, and the ways to volatile products. A step outside that list may be faster. A metal complex or silane that any of our cycles doses is taken only in the pose in which it lands, even where a step makes it on the face. Some have a form that is lower by 0.2 to about 2 eV, so such a step can be far too slow. A larger ligand breaks down only by the one or two routes that a rough search with the learned potential PET-MAD found easiest, and takes H in one order. That choice matters: for one Ru precursor, adding other cycles' carbon fragments cut the growth 7 to 600 times, and the precursor's own deposition thousands of times.", "rates": "Harmonic transition-state theory, on the adsorbates' own modes less a saddle's lowest, with those under 50 cm⁻¹ raised to that, and ideal gases with their full entropy. There's no tunnelling, and equivalent paths count once. Diffusion and a molecule's landing in its adsorbed state are assumed to have no barrier. An atom joins or leaves a solid, with no barrier, as a bare adatom. On a flat face a lone one usually lies well above the solid, so the last ligand may leave more easily at a real step or island. A metal atom can also do so with one of the face's O, as at a kink, and in a further run with one halogen. Either can give etching, which may or may not be real. Where DFT's layers of a compound film's own elements, or of Al or Zn, gather into islands, atoms also pass straight between those and the solids, which can speed etching as well as growth, though a step's values are a lone adatom's. Other atoms first have to leave theirs.", "simulation": "Our own mean-field rate equations, with 15 sites a nm² and nothing fitted to measurements, ran from the clean face for up to 100 cycles. Residues can go on building up for thousands, so even a growth that isn't marked as still changing may later fall, or stop. By-products never return, one with a metal, Si or B but no C or H leaves no faster than its vapour pressure in that functional allows (where it isn't also a reactant, and the calculated solids and 100 Pa of O2 can make it up; RPBE's is often many powers of ten above the others', and can give false etching), and the face keeps its structure. In a cycle, residues stay on top and block the face, and a solid that their chemical potentials favour is only noted. The precursor was also run by itself, on the steps that all its cycles on this face share, and once more with its metal's carbides, nitrides, oxides and phosphides free to grow and one atomic layer of the film within reach. Any carbon of its own can also become graphite, with no barrier, in a third such run, and in no other. In those three its own O, and its N except on a nitride, are crowded as its other fragments are. No other solid has a surface of its own, so the model can miss the growth of an oxide that ends a real window. The cycles ended sooner only where they repeated exactly, or were very slow to integrate. Any others are marked as still changing if their deposit varied by over 5% plus 0.005 atoms a nm² in the last 30, unless they swing. A swing's mean can depend on the time steps. Bare foreign adatoms that are under 1e-20 a site name no solid, unless the face also holds islands of them, or bare carbon chains.", "crowding": "A fragment's binding weakens as in DFT's layers of it, or of one with the same two or more atoms other than H, and steeply beyond the densest, which a small cell can make too sharp for a large ligand. Any other, and NH3, is raised by the layer's spreading pressure times its van der Waals footprint, and if it's volatile by at most its binding. Any attraction in DFT's layers is left out, unless single atoms gather into islands. A gas with a calculated vapour pressure counts as volatile above 1e-4 Pa, a sharp switch that can itself start or stop the growth. Only this cycle's own layers lend their curves, so another cycle on this face may crowd the same fragment differently. A molecule that may lie on top of the layer takes almost no room, so one that evaporates slowly can pile up past a layer. A metal complex's saddle is raised as its reactants are, and any other by the mean of its two sides. There are no hydrogen bonds between unlike species, so NH3 and H2O are hindered too much. In 5678 of our rev-vdW-DF2 calculations of a fragment or a saddle in a layer of another, made after this rule was chosen, the mean rise was 0.52 eV, and 0.80 eV by this rule, whose mean error was 0.50 eV (77% of the rises' mean size). 40% of those layers were of O, CO, Cl or F, and 75% on pure metals. A full layer can jam, since a step's products need their whole size in it, which can give a false lack of growth. Growth can be very sensitive to those sizes: making one residue 7% smaller cut one cycle's a hundredfold, and giving fragments that differ only in H their own sizes, in place of one, moved some onsets by over 200 K, in several functionals alike. The model also assumes that H crowds only H, that bare metal atoms crowd only each other, that a co-reactant's own O, N, halogen, Si, B, Al or Zn species crowd only each other (but for O beside a halide or oxide precursor), and that all the rest crowd each other. In DFT's layers those groups do crowd each other. The assumption stands in for a real layer's defects and for reactions on top of it, so the groups' amounts can add up to more than a real face holds. One further run has a single group. Where a layer was calculated in two cells, and its lone fragment binds more strongly in the wider one than in the narrower, that gain is left out, as is any smaller repulsion."}, "checks_against_measurements": ["This model missed our pass mark against published processes (70% of each outcome right, and temperatures within 50 K, better than guessing their median and 75% in order). So did an earlier version, whose cases guided its changes. It ran at its own doses, on flat faces, and is fitted to no case, but wasn't built blind to any. Growth counted, self-limited or not, at any temperature that the paper tried, unless one foreign solid stayed favoured. The figures are rev-vdW-DF2's. Its new cases are too few for a pass. Of 6 processes that grew the metal, it grew it in 3, but all of those are just old cases with one more dose. In 6 that grew an oxide or a nitride, it grew no metal, but nothing else either. For 7 precursors, its temperatures of decomposition were a mean 219 K from the published ones (42% of the absolute temperature; +162 K with its sign), or 120 K (23%; +40 K) if their carbon can become graphite, against 85 K for guessing their median. Many of the published ones are only upper bounds, and one is disputed. On the old cases, which are no test of the changes, it grew the metal in 19 of the 24 that did (RPBE in 4, and rev-vdW-DF2 in 2 if every adsorbate crowds every other), and wrongly in 3 of the 11 that didn't. It was off by 78 K (16%; +58 K) in 18 lowest reported temperatures of growth, against 47 K for guessing, and by 267 K (50%; +255 K) in 8 of decomposition, or 126 K (24%; +37 K) with graphite, against 86 K. Temperatures outside 50 to 650 °C count as those ends, and without graphite 9 of the 15 precursors didn't decompose below 650 °C. Most of the processes that grew the metal burn the ligands of Ru, Rh or Ir, and none confirms the model's growth from a chloride, or of a silicide or an aluminide.", "Against the tabulated enthalpies of 26 whole reactions of 12 precursors (halides, carbonyls and RuO₄), for each molecule of precursor, the mean absolute error was 1.57 eV (47% of the mean size) in rev-vdW-DF2, 1.59 (47%) in r²SCAN+rVV10, 1.94 (57%) in optB88-vdW and 1.76 (52%) in RPBE. Every one was too far uphill in every method, so the methods' spread doesn't show this error. VASP repeated three of them in all but RPBE, and was a further 0.05 to 0.36 eV uphill (2% to 13% of the error). In rev-vdW-DF2, 93 differences between them of over 0.3 eV (5.1 on average) were 15% off, and 95% had the right sign. So rev-vdW-DF2 missed our pass mark (0.5 eV and 15%). For 3 that burn two precursors' ligands, the mean absolute error was 5.53 eV (8.9% of the mean size) in rev-vdW-DF2, 4.46 (7.1%) in r²SCAN+rVV10, 5.67 (9.1%) in optB88-vdW and 4.88 (7.8%) in RPBE. So rev-vdW-DF2 missed our pass mark (the same).", "Against 15 barriers of small molecules on Ru, Rh, Ir and NiAl, derived from measurements (three are those of functionals that match molecular beams, one of them RPBE), the mean absolute error was 0.41 eV (46% of the mean size) in rev-vdW-DF2, 0.50 (55%) in r²SCAN+rVV10, 0.35 (39%) in optB88-vdW and 0.16 (18%) in RPBE. On average rev-vdW-DF2 put the 7 from the gas 0.56 eV (77%) too low, the 5 splittings on the surface 0.29 eV (31%) too low and the 3 recombinations 0.28 eV (22%) too high. In rev-vdW-DF2, 29 differences between them of over 0.2 eV (0.87 on average) were 58% off, and 86% had the right sign. So rev-vdW-DF2 missed our pass mark (0.2 eV and 25%, with differences under 50% off and 85% right in sign). RPBE met it. Trends between faces are barely tested. No measured case had a halogen, a precursor or a large ligand, or was on Mo or a silicide.", "Against 9 binding energies of H, O and small molecules on Ru, Rh and Ir, derived from measurements, the mean absolute error was 0.33 eV (29% of the mean size) in rev-vdW-DF2, 0.49 (43%) in r²SCAN+rVV10, 0.33 (29%) in optB88-vdW and 0.29 (25%) in RPBE. In rev-vdW-DF2, all of them were too strong. RPBE's error is mostly that of NH₃ and two alkanes, which it binds too weakly or not at all. In rev-vdW-DF2, 7 differences between them of over 0.2 eV (0.61 on average) were 25% off, and 100% had the right sign. So rev-vdW-DF2 missed our pass mark (0.2 eV and 25%, with differences under 50% off and 85% right in sign). Trends between faces are barely tested. No measured case had a halogen, a precursor or a large ligand, or was on Mo or a compound."], "this_network": {"fragments": 46, "steps": {"with a saddle": 74, "with an estimated top": 3}, "layers": 12}, "how_steps_are_given": "Each functional's list is the reaction energy and the barrier (electronic, in eV), and log10 of the rate constant per second at 200, 300 and 400 °C. All are for the bare face, and count from reactants that lie apart, so crowding changes them. A rate is the constant times each reactant's coverage, and a landing's is for one site at its dose's pressure. The bonds and the prefactor are rev-vdW-DF2's, and the prefactor goes with the electronic barrier at 300 °C. The lists of fastest steps rank only scissions, chosen transfers and desorption, and not additions or most other reverse steps, which may be faster.", "cycle": {"simulation": "rev-vdW-DF2's at 400 °C", "outcome": "no growth of Mo, with solid MoC favoured", "route": "A closed route for one unit of film, which doesn't run at any useful rate. It's pieced together from the commonest steps in any of that simulation's cycles, with a preference for taking up a co-reactant and for ordinary by-products.", "net": {"reaction": "Mo(N(CH3)2)4(g) + 2 H2(g) → Mo(s) + 4 HN(CH3)2(g)", "electronic energy, and free energy at 200, 300 and 400 °C with each gas at 1 bar, in eV": {"rev-vdW-DF2": [-1.64, -2.25, -2.45, -2.64], "r²SCAN+rVV10": [-1.79, -2.4, -2.6, -2.79], "optB88-vdW": [-1.31, -1.93, -2.13, -2.32], "RPBE": [-2.17, -2.78, -2.98, -3.17]}, "agreement": "The functionals agree on the sign at 300 °C, where they differ by up to 0.85 eV, or 33% of its mean size.", "by_other_methods": {"about": "Enthalpy at 298 K, partly from measurement. The gases and the solid's free atoms are in each method, in Gaussians, with rev-vdW-DF2's vibrations. The atoms condense by their elements' measured enthalpies of sublimation (CRC Handbook, 2000), and a compound forms from its elements in rev-vdW-DF2. It has no spin–orbit coupling, whose lowering of a heavy atom would put deposition further downhill. No rate or simulation uses it. Against the tabulated enthalpies of 12 reductions of gaseous halides and oxides by H₂, the mean absolute error was 0.46 eV (20% of the mean size) in ωB97M-V, 0.55 (23%) in ωB97M(2) and 0.35 (15%) in CCSD(T). So ωB97M-V missed our pass mark (0.5 eV and 15%). On the 26 reactions by which the slabs' methods were checked, the mean absolute error was 0.72 eV (21% of the mean size) in ωB97M-V, 0.85 (25%) in ωB97M(2) and 0.32 (9.4%) in CCSD(T). On the 3 that burn ligands, the mean absolute error was 1.68 eV (2.7% of the mean size) in ωB97M-V, 1.68 (2.7%) in ωB97M(2) and 0.32 (2.1%) in CCSD(T) (on the 1 that gave a value). No scored case had Rh or Ir.", "enthalpy_at_25_°C_eV": {"CCSD(T)": -2.09, "ωB97M-V": -2.45, "ωB97M(2)": -1.97}}}, "doses": [{"dose": "Mo(N(CH3)2)4", "sum": "Mo(N(CH3)2)4(g) + 4 H* → Mo(s) + 4 HN(CH3)2(g)", "steps": [{"step": "Mo(N(CH3)2)4(g) → Mo(N(CH3)2)4*", "rev-vdW-DF2": [-4.01, 0.0, 3.7, 3.6, 3.6], "r²SCAN+rVV10": [-4.4, 0.0, 3.7, 3.6, 3.6], "optB88-vdW": [-3.98, 0.0, 3.7, 3.6, 3.6], "RPBE": [-0.48, 0.0, -0.5, -1.3, -1.8]}, {"step": "Mo(N(CH3)2)4* → Mo(N(CH3)2)3* + N(CH3)2*", "rev-vdW-DF2": [-1.55, 0.05, 12.4, 12.5, 12.6], "r²SCAN+rVV10": [-1.57, 0.05, 12.4, 12.5, 12.5], "optB88-vdW": [-1.57, 0.04, 12.5, 12.6, 12.6], "RPBE": [-2.1, 0.0, 13.0, 13.1, 13.1], "bonds_at_the_saddle": "Mo–N 2.77 Å", "log10_prefactor": 12.9}, {"step": "Mo(N(CH3)2)3* → Mo(N(CH3)2)2* + N(CH3)2*", "rev-vdW-DF2": [-0.82, 0.54, 7.4, 8.4, 9.0], "r²SCAN+rVV10": [-0.87, 0.54, 7.3, 8.3, 9.0], "optB88-vdW": [-0.78, 0.54, 7.3, 8.3, 9.0], "RPBE": [-0.64, 0.5, 7.8, 8.7, 9.3], "bonds_at_the_saddle": "Mo–N 2.90 Å", "log10_prefactor": 13.1}, {"step": "Mo(N(CH3)2)2* → Mo(N(CH3)2)* + N(CH3)2*", "rev-vdW-DF2": [0.57, 0.98, 3.0, 4.8, 6.0], "r²SCAN+rVV10": [0.59, 1.0, 2.8, 4.6, 5.9], "optB88-vdW": [0.59, 0.99, 2.9, 4.7, 6.0], "RPBE": [0.6, 1.04, 2.4, 4.3, 5.6], "bonds_at_the_saddle": "Mo–N 2.90 Å", "log10_prefactor": 13.4}, {"step": "Mo(N(CH3)2)* + H* → Mo* + HN(CH3)2*", "note": "Its top is the highest of several saddles.", "rev-vdW-DF2": [0.62, 1.25, 0.4, 2.7, 4.4], "r²SCAN+rVV10": [0.67, 1.32, -0.4, 2.1, 3.8], "optB88-vdW": [0.6, 1.29, 0.0, 2.4, 4.1], "RPBE": [0.41, 1.19, 1.0, 3.2, 4.8], "bonds_at_the_saddle": "Mo–N 2.22 Å, N–H 1.40 Å", "log10_prefactor": 13.7}, {"step": "N(CH3)2* + H* → HN(CH3)2*", "times": "3", "rev-vdW-DF2": [0.75, 1.58, -3.5, -0.5, 1.6], "r²SCAN+rVV10": [0.82, 1.67, -4.5, -1.4, 0.8], "optB88-vdW": [0.72, 1.6, -3.8, -0.8, 1.4], "RPBE": [0.48, 1.53, -3.0, -0.1, 1.9], "bonds_at_the_saddle": "N–H 1.37 Å", "log10_prefactor": 13.3}, {"step": "HN(CH3)2* → HN(CH3)2(g)", "times": "4", "rev-vdW-DF2": [1.31, 1.31, 3.7, 6.0, 7.5], "r²SCAN+rVV10": [1.44, 1.44, 2.3, 4.8, 6.5], "optB88-vdW": [1.35, 1.35, 3.3, 5.6, 7.2], "RPBE": [0.48, 0.48, 12.6, 13.1, 13.1], "log10_prefactor": 17.5}, {"step": "Mo* → Mo(s)", "reaction_energy_eV": {"rev-vdW-DF2": -1.12, "r²SCAN+rVV10": -1.18, "optB88-vdW": -1.03, "RPBE": -0.99}}]}, {"dose": "H2", "sum": "2 H2(g) → 4 H*", "steps": [{"step": "H2(g) → H2*", "times": "2", "rev-vdW-DF2": [-0.4, 0.0, 5.8, 5.7, 5.7], "r²SCAN+rVV10": [-0.49, 0.0, 5.8, 5.7, 5.7], "optB88-vdW": [-0.35, 0.0, 5.8, 5.7, 5.7], "RPBE": [-0.21, 0.0, 5.8, 5.7, 5.7]}, {"step": "H2* → 2 H*, with no saddle by assumption", "times": "2", "note": "Many starts of H2* fell apart as they relaxed on the learned potential PET-MAD, so the simulation lets it split and rejoin with no saddle, beside any path that has one. DFT didn't test that.", "reaction_energy_eV": {"rev-vdW-DF2": -1.01, "r²SCAN+rVV10": -1.13, "optB88-vdW": -0.99, "RPBE": -0.95}}]}]}, "competing_reactions": {"fastest_steps_of_each_reactant_and_ligand": {"Mo(N(CH3)2)4*": [{"step": "Mo(N(CH3)2)4* → Mo(N(CH3)2)3* + N(CH3)2*", "values": "as above"}, {"step": "Mo(N(CH3)2)4* → Mo(CH3NCH2)(N(CH3)2)3* + H*", "rev-vdW-DF2": [-1.2, 0.39, 10.0, 10.6, 10.9], "r²SCAN+rVV10": [-1.3, 0.44, 9.6, 10.2, 10.6], "optB88-vdW": [-1.07, 0.45, 9.4, 10.0, 10.5], "RPBE": [-1.12, 0.21, 11.9, 12.1, 12.3], "bonds_at_the_saddle": "C–H 1.51 Å", "log10_prefactor": 14.0}, {"step": "Mo(N(CH3)2)4* + H* → Mo(N(CH3)2)3* + HN(CH3)2*", "rev-vdW-DF2": [-0.8, 1.39, -1.6, 1.0, 2.8], "r²SCAN+rVV10": [-0.75, 1.47, -2.4, 0.3, 2.2], "optB88-vdW": [-0.86, 1.42, -2.0, 0.6, 2.5], "RPBE": [-1.62, 1.33, -1.0, 1.5, 3.2], "bonds_at_the_saddle": "Mo–N 2.28 Å, N–H 1.35 Å", "log10_prefactor": 13.2}, {"step": "Mo(N(CH3)2)4* → Mo(N(CH3)2)4(g)", "rev-vdW-DF2": [4.01, 4.01, -20.4, -13.1, -7.9], "r²SCAN+rVV10": [4.4, 4.4, -24.6, -16.5, -10.9], "optB88-vdW": [3.98, 3.98, -20.1, -12.8, -7.7], "RPBE": [0.48, 0.48, 13.0, 13.1, 13.1], "log10_prefactor": 22.2}], "H2*": [{"step": "H2* → 2 H*", "rev-vdW-DF2": [-1.01, 0.07, 12.9, 12.9, 13.0], "r²SCAN+rVV10": [-1.13, 0.05, 13.0, 13.1, 13.1], "optB88-vdW": [-0.99, 0.09, 12.7, 12.8, 12.8], "RPBE": [-0.95, 0.07, 12.9, 12.9, 12.9], "bonds_at_the_saddle": "H–H 1.02 Å", "log10_prefactor": 13.5}, {"step": "H2* → H2(g)", "rev-vdW-DF2": [0.4, 0.4, 10.5, 11.1, 11.6], "r²SCAN+rVV10": [0.49, 0.49, 9.5, 10.3, 10.9], "optB88-vdW": [0.35, 0.35, 11.0, 11.6, 11.9], "RPBE": [0.21, 0.21, 12.6, 12.8, 13.0], "log10_prefactor": 14.7}], "N(CH3)2*": [{"step": "N(CH3)2* → CH3NCH2* + H*", "rev-vdW-DF2": [-0.8, 0.67, 7.1, 8.1, 8.8], "r²SCAN+rVV10": [-0.91, 0.65, 7.3, 8.3, 8.9], "optB88-vdW": [-0.7, 0.78, 5.9, 7.1, 8.0], "RPBE": [-0.68, 0.76, 6.1, 7.3, 8.1], "bonds_at_the_saddle": "C–H 1.40 Å", "log10_prefactor": 14.0}]}, "the_precursor_alone": {"about": "One dose and purge of the precursor on the clean face at 400 °C, in rev-vdW-DF2's simulation.", "gases_given_off_less_taken_up_per_nm2": {"H2(g)": 12, "Mo(N(CH3)2)4(g)": -1.0, "N2(g)": 0.11}, "left_on_each_nm2": {"N*": 3.9, "C2*": 3.8, "C*": 0.65}, "one_of_its_routes": "Mo(N(CH3)2)4(g) → Mo(s) + 12 H2(g) + 4 C2* + 4 N*", "steps": [{"step": "Mo(N(CH3)2)4(g) → Mo(N(CH3)2)4*", "values": "as above"}, {"step": "Mo(N(CH3)2)4* → Mo(N(CH3)2)3* + N(CH3)2*", "values": "as above"}, {"step": "Mo(N(CH3)2)3* → Mo(N(CH3)2)2* + N(CH3)2*", "values": "as above"}, {"step": "Mo(N(CH3)2)2* → Mo(CH3NCH2)(N(CH3)2)* + H*", "rev-vdW-DF2": [-0.77, 0.82, 5.5, 6.7, 7.5], "r²SCAN+rVV10": [-0.88, 0.84, 5.3, 6.5, 7.4], "optB88-vdW": [-0.64, 0.95, 4.1, 5.6, 6.6], "RPBE": [-0.55, 1.03, 3.3, 4.9, 6.0], "bonds_at_the_saddle": "C–H 1.37 Å", "log10_prefactor": 13.9}, {"step": "Mo(CH3NCH2)(N(CH3)2)* → Mo(N(CH3)2)* + CH3NCH2*", "rev-vdW-DF2": [0.54, 0.98, 2.6, 4.5, 5.8], "r²SCAN+rVV10": [0.56, 1.04, 2.1, 4.0, 5.3], "optB88-vdW": [0.53, 0.95, 2.9, 4.7, 6.0], "RPBE": [0.47, 0.94, 3.2, 4.9, 6.1], "bonds_at_the_saddle": "Mo–N 2.92 Å", "log10_prefactor": 13.1}, {"step": "Mo(N(CH3)2)* → Mo* + N(CH3)2*", "rev-vdW-DF2": [-0.13, 0.48, 7.9, 8.7, 9.4], "r²SCAN+rVV10": [-0.15, 0.46, 8.1, 9.0, 9.5], "optB88-vdW": [-0.12, 0.48, 7.9, 8.7, 9.3], "RPBE": [-0.07, 0.55, 7.1, 8.1, 8.8], "bonds_at_the_saddle": "Mo–N 2.54 Å", "log10_prefactor": 13.0}, {"step": "N(CH3)2* → CH3NCH2* + H*", "times": "3", "values": "as above"}, {"step": "CH3NCH2* → CH3NCH* + H*", "times": "4", "rev-vdW-DF2": [-0.65, 0.35, 10.7, 11.2, 11.5], "r²SCAN+rVV10": [-0.75, 0.35, 10.7, 11.2, 11.5], "optB88-vdW": [-0.62, 0.38, 10.4, 10.9, 11.3], "RPBE": [-0.59, 0.38, 10.4, 10.9, 11.3], "bonds_at_the_saddle": "C–H 1.55 Å", "log10_prefactor": 14.3}, {"step": "CH3NCH* → CH3N* + CH*", "times": "4", "rev-vdW-DF2": [-1.0, 0.79, 5.2, 6.6, 7.6], "r²SCAN+rVV10": [-1.09, 0.85, 4.6, 6.1, 7.2], "optB88-vdW": [-1.04, 0.75, 5.6, 7.0, 7.9], "RPBE": [-1.05, 0.79, 5.2, 6.6, 7.6], "bonds_at_the_saddle": "C–N 1.96 Å", "log10_prefactor": 13.5}, {"step": "CH3N* → CH2N* + H*", "times": "4", "rev-vdW-DF2": [-0.17, 0.48, 8.4, 9.0, 9.5], "r²SCAN+rVV10": [-0.22, 0.47, 8.4, 9.0, 9.5], "optB88-vdW": [-0.12, 0.54, 7.6, 8.4, 9.0], "RPBE": [-0.05, 0.58, 7.2, 8.1, 8.7], "bonds_at_the_saddle": "C–H 1.56 Å", "log10_prefactor": 13.2}, {"step": "CH2N* → HCN* + H*", "times": "4", "rev-vdW-DF2": [-0.71, 0.38, 10.4, 10.9, 11.2], "r²SCAN+rVV10": [-0.86, 0.31, 11.2, 11.5, 11.8], "optB88-vdW": [-0.62, 0.48, 9.3, 10.0, 10.5], "RPBE": [-0.59, 0.49, 9.3, 9.9, 10.4], "bonds_at_the_saddle": "C–H 1.35 Å", "log10_prefactor": 14.2}, {"step": "HCN* → CN* + H*", "times": "4", "rev-vdW-DF2": [-0.12, 1.12, 2.9, 4.8, 6.1], "r²SCAN+rVV10": [-0.18, 1.14, 2.7, 4.6, 5.9], "optB88-vdW": [-0.11, 1.14, 2.7, 4.6, 5.9], "RPBE": [-0.08, 1.16, 2.5, 4.4, 5.8], "bonds_at_the_saddle": "C–H 1.65 Å", "log10_prefactor": 14.6}, {"step": "CN* → C* + N*", "times": "4", "rev-vdW-DF2": [-0.51, 1.45, -1.8, 0.8, 2.7], "r²SCAN+rVV10": [-0.58, 1.51, -2.5, 0.3, 2.2], "optB88-vdW": [-0.52, 1.43, -1.6, 1.0, 2.8], "RPBE": [-0.43, 1.41, -1.4, 1.2, 3.0], "bonds_at_the_saddle": "C–N 1.88 Å", "log10_prefactor": 13.6}, {"step": "CH* → C* + H*", "times": "4", "rev-vdW-DF2": [-0.01, 1.11, 2.3, 4.2, 5.5], "r²SCAN+rVV10": [-0.03, 1.18, 1.5, 3.5, 4.9], "optB88-vdW": [0.04, 1.17, 1.6, 3.6, 5.0], "RPBE": [0.16, 1.24, 0.9, 3.0, 4.5], "bonds_at_the_saddle": "C–H 1.53 Å", "log10_prefactor": 13.9}, {"step": "2 C* → C2*", "times": "4", "rev-vdW-DF2": [-0.13, 1.65, -4.3, -1.3, 0.9], "r²SCAN+rVV10": [-0.1, 1.72, -5.0, -1.9, 0.4], "optB88-vdW": [-0.21, 1.57, -3.5, -0.6, 1.4], "RPBE": [-0.35, 1.39, -1.5, 1.1, 2.8], "bonds_at_the_saddle": "C–C 2.06 Å", "log10_prefactor": 13.2}, {"step": "2 H* → H2*, with no saddle by assumption", "times": "12", "note": "Many starts of H2* fell apart as they relaxed on the learned potential PET-MAD, so the simulation lets it split and rejoin with no saddle, beside any path that has one. DFT didn't test that.", "reaction_energy_eV": {"rev-vdW-DF2": 1.01, "r²SCAN+rVV10": 1.13, "optB88-vdW": 0.99, "RPBE": 0.95}}, {"step": "H2* → H2(g)", "times": "12", "values": "as above"}, {"step": "Mo* → Mo(s)", "values": "as above"}]}, "by_thermodynamics": {"about": "Each reactant's most favourable overall reaction by itself or with the film, whatever its rate, among the calculated solids and this network's gases, by rev-vdW-DF2's free energy at 300 °C.", "Mo(N(CH3)2)4": {"reaction": "23 Mo(s) + Mo(N(CH3)2)4(g) → 8 Mo2C(s) + 4 Mo2N(s) + 12 H2(g)", "electronic energy, and free energy at 200, 300 and 400 °C with each gas at 1 bar, in eV": {"rev-vdW-DF2": [-6.61, -15.47, -16.73, -18.03], "r²SCAN+rVV10": [-4.98, -13.84, -15.09, -16.4], "optB88-vdW": [-6.14, -14.99, -16.25, -17.55], "RPBE": [-2.38, -11.24, -12.49, -13.79]}, "agreement": "The functionals agree on the sign at 300 °C, where they differ by up to 4.24 eV, or 28% of its mean size."}, "H2": "none"}, "decomposition_in_the_gas": {"method": "Single points in Gaussian bases in our DFT code, on PBE0-D3(BJ) structures, for the single steps that a search with the learned potential OrbMol-v2 found likeliest. Saddles have transition-state theory's rates, and bonds that break without one a ceiling, from rejoining at every collision. The rates are for 10 Pa of the vapour in 100 Pa of N2, and are forward ones alone, so less is lost where the products rejoin. Surfaces, chains and routes of several steps aren't counted, and can be far faster. Against 5 measured rates of silanes' and aluminium alkyls' eliminations at high pressure, the rates were off by a mean factor of 18.1 in ωB97M-V, 19.8 in PBE0-D3(BJ) and 86.0 in r²SCAN-D4. As free-energy barriers, in ωB97M-V, 8 differences between them of over 0.2 eV (0.68 on average) were 29% off, and 100% had the right sign. So ωB97M-V missed our pass mark (tenfold, with differences under 50% off and 85% right in sign). No transition metal's rate was checked, nor the slowing at low pressure. These rates aren't in the simulation.", "Mo(N(CH3)2)4": {"fastest_at_400_°C": "Mo(N(CH3)2)4 → Mo(N(CH3)2)3(CH3N) + CH3", "log10 of a ceiling on the calculated channels' forward rate per second at 200, 300 and 400 °C": {"ωB97M-V": [-1.0, 2.5, 5.1], "PBE0-D3(BJ)": [0.7, 4.1, 6.2], "r²SCAN-D4": [4.8, 6.6, 6.8], "ωB97M(2)": [0.7, 4.1, 6.2]}}, "H2": {"fastest_at_400_°C": "H2 → 2 H", "log10 of a ceiling on the calculated channels' forward rate per second at 200, 300 and 400 °C": {"ωB97M-V": [-39.8, -31.6, -25.8], "PBE0-D3(BJ)": [-38.0, -30.1, -24.5], "r²SCAN-D4": [-39.4, -31.3, -25.6], "ωB97M(2)": [-39.8, -31.6, -25.8], "CCSD(T)": [-40.2, -31.9, -26.1]}}}}, "simulated_growth": {"about": "Simulated every 25 °C. Growth is the metal's atoms a nm² in the last cycle, and counts from 0.15. It's unlimited, as in chemical vapour deposition, if it's over 30 or if a dose of the precursor by itself still deposits over a quarter as much after 200 to 1,900 s of it, on the shared steps, which lack any traps or routes that this cycle's add. That deposit may then still be changing, by tenfold or more. What one reactant deposits otherwise is named at about that share, and etching is a net loss of the metal. Such rates assume an endless supply of gas. Self-limited growth needn't be saturated, since the cycle may clear the residues that stop a reactant by itself. A window is where growth is self-limited, the metal's share of the deposit is within 9 at.% of the film's, the precursor doesn't go on depositing with its residues, and no foreign solid is named. One is named only if it's favoured at the end of every dose (in unlimited growth, of the precursor's), among the elements and the incomplete set of compounds, nearly all binary, that were calculated. The face also has to hold over one atom a nm² of each of its foreign elements, even if only in whole ligands, so a solid may be favoured within a window too. Of several, the one that gains most for each of its atoms is named, though another may be more stable. All four functionals put every checked deposition from a halide, a carbonyl or RuO4 too far uphill, by about half of its enthalpy's mean size, so a lack of growth, or etching, may be false even where they agree.", "doubt": "The precursor's carbon has no sink in the model's main runs, so any that stays shuts the face, and limits the growth by assumption. A lack of deposition by the precursor alone, or a window's upper end, is therefore no sign that it's stable. In the other limit, if its carbon can also become graphite with no barrier, which may be too easy, the precursor alone first goes on depositing at 525 °C in rev-vdW-DF2. Only bare C atoms and chains become graphite, so any other fragments can jam the face, and delay that by over 100 K.", "rev-vdW-DF2": {"outcomes": {"50 to 75 °C": "no growth of Mo, with solid C favoured", "100 to 650 °C": "no growth of Mo, with solid MoC favoured"}, "°C": [100, 150, 200, 250, 300, 350, 400], "Mo in a cycle": [0, 0, 0, 0, 0, 0, 0.0068], "Mo from the precursor alone, with no sink for its carbon": [0, 0, 0, 0, 0, 0, 0], "Mo from the precursor alone, if its residues can form solids, and its carbon graphite, with no barrier": [0.0064, 0, 0, 0, 0, 0, 0], "C left in broken ligands by its first dose": [9.6, 9.5, 8.9, 8.9, 8.8, 8.6, 8.3], "at_400_°C_where_the_cycles_give_no_growth": {"left_on_each_nm2": {"N*": 3.8, "C2*": 3.1, "C*": 0.94}}}, "r²SCAN+rVV10": {"outcomes": {"50 °C": "no growth of Mo, with solid MoC favoured", "75 °C": "no growth of Mo, with solid C favoured", "100 to 650 °C": "no growth of Mo, with solid MoC favoured"}, "°C": [100, 150, 200, 250, 300, 350, 400], "Mo in a cycle": [0, 0, 0, 0, 0, 0, 0], "Mo from the precursor alone, with no sink for its carbon": [0, 0, 0, 0, 0, 0, 0], "Mo from the precursor alone, if its residues can form solids, and its carbon graphite, with no barrier": [0, 0, 0, 0, 0, 0, 0], "C left in broken ligands by its first dose": [8.2, 11, 9.1, 8.9, 8.9, 8.8, 8.7], "at_400_°C_where_the_cycles_give_no_growth": {"left_on_each_nm2": {"N*": 5.9, "C2*": 1.7, "C*": 0.33}, "most_limiting_step": "The face is still slowly filling with N, of which the doses remove less than they bring."}}, "optB88-vdW": {"outcomes": {"50 to 100 °C": "no growth of Mo, with solid C favoured", "125 °C": "no growth of Mo, with solid MoC favoured", "150 to 550 °C": "no growth of Mo, with solid C favoured", "575 to 650 °C": "no growth of Mo, with solid MoC favoured"}, "°C": [100, 150, 200, 250, 300, 350, 400], "Mo in a cycle": [0, 0, 0, 0, 0, 0, 0.014], "Mo from the precursor alone, with no sink for its carbon": [0, 0, 0, 0, 0, 0, 0], "Mo from the precursor alone, if its residues can form solids, and its carbon graphite, with no barrier": [0.027, 0, 0, 0, 0, 0, 0], "still_changing_in_the_last_cycle": "450 °C", "C left in broken ligands by its first dose": [10, 9.2, 8.9, 8.9, 8.8, 8.6, 8.1], "at_400_°C_where_the_cycles_give_no_growth": {"left_on_each_nm2": {"C2*": 4.6, "N*": 1.7, "C*": 1.4}, "most_limiting_step": "The face is still slowly filling with C, of which the doses remove less than they bring."}}, "RPBE": {"outcomes": {"50 to 650 °C": "no growth of Mo, with solid Mo2C favoured"}, "°C": [100, 150, 200, 250, 300, 350, 400], "Mo in a cycle": [0, 0, 0, 0, 0, 0, 0], "Mo from the precursor alone, with no sink for its carbon": [0, 0, 0, 0, 0, 0, 0], "Mo from the precursor alone, if its residues can form solids, and its carbon graphite, with no barrier": [0, 0, 0, 0, 0, 0, 0], "C left in broken ligands by its first dose": [2.9, 2.5, 2.5, 2.6, 2.0, 1.5, 1.1], "at_400_°C_where_the_cycles_give_no_growth": {"left_on_each_nm2": {"N*": 1.8, "C2*": 1.7, "C*": 0.12}, "most_limiting_step": "The face is still slowly filling with C and N, of which the doses remove less than they bring."}}, "rev-vdW-DF2, if every adsorbate crowds every other": {"50 to 125 °C": "no growth of Mo, with solid MoC favoured", "150 to 175 °C": "no growth of Mo, with solid C favoured", "200 °C": "no growth of Mo, with solid MoC favoured", "225 to 250 °C": "no growth of Mo, with solid C favoured", "275 to 650 °C": "no growth of Mo, with solid MoC favoured"}}, "one_simulated_cycle": {"about": "Cycle 100 of rev-vdW-DF2's simulation at 400 °C, on each nm². Only the largest amounts are given.", "doses": [{"dose": "Mo(N(CH3)2)4", "gases_given_off_less_taken_up": {"H2(g)": 0.081, "Mo(N(CH3)2)4(g)": -0.0068}, "left_after_its_purge": {"N*": 3.8, "C2*": 3.2, "C*": 0.85}}, {"dose": "H2", "gases_given_off_less_taken_up": {"H2(g)": -0.049, "C2H4(g)": 0.02, "HCN(g)": 0.019}, "left_after_its_purge": {"N*": 3.8, "C2*": 3.1, "C*": 0.94}}]}, "simulated_window_up_to_400_°C": {"rev-vdW-DF2": "none", "r²SCAN+rVV10": "none", "optB88-vdW": "none", "RPBE": "none", "agreement": "No functional has one.", "rev-vdW-DF2, if every adsorbate crowds every other": "none"}}